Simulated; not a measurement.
{"title": "The residual resistivity of ZrN (rock salt) with O on sites of N, 5.8 for each 100 of all its sites, which is 12% of its N sites", "composition, at.%": {"Zr": 50.0, "N": 44.2, "O": 5.8}, "the perfect crystal": "ZrN (rock salt), Fm-3m (225)", "series": ["The residual resistivity of ZrN (rock salt) with O on sites of N", "The residual resistivity of ZrN (rock salt) with defects, about 6 for each 100 of all the crystal's sites", "The residual resistivity of nitrides with O on sites of N, about 6 for each 100 of all the crystal's sites"], "method": "The Kubo–Greenwood formula, summed by our own script on the levels and velocities of plane-wave PAW DFT in VASP 6.6.1, in r²SCAN, PBEsol and LDA, all on structures that PBEsol relaxed at 520 eV on 2×2×2 k-points. Each method has one self-consistent run on each cell, on 8 other inequivalent k-points, at 400 eV, with a Gaussian smearing of 0.1 eV and the PBE PAW datasets N, O and Zr_sv. The runs have no spin, and no moments were tried. A periodic cell conducts perfectly by itself, so each one's conductivity, as a mean over directions, was summed with an added scattering rate η of 0.1 to 0.5 eV (a Lorentzian's half width), and fitted to 1/(ρ + aη) + cη. The result is the cells' mean ρ, and the extrapolation is our own. The atoms are at rest, so it leaves out phonons, as well as grain boundaries, surfaces, spin–orbit coupling and localisation beyond the cell.", "structures found by": "Three supercells of different shapes each had 104 Zr and 104 N sites. In each, 12 random N atoms were replaced by O. Each cell was shaken and relaxed on the learned potential PET-MAD, and PBEsol then relaxed its atoms and its cell. The disorder is frozen in, and wasn't annealed. We didn't calculate whether the crystal would hold so much, or would hold it in this form, so a real film may instead have other defects, clusters or a second phase.", "our tests": "We compared about 680 of our results with about 3 defects for each 100 sites, in PBEsol, with the dilute limit by another method and program, which they needn't match exactly. In hosts with ample carriers, about 530 defects with no spin gave a median of 0.99 times that limit, with four fifths between 0.78 and 1.22 times, and all between 0.3 and 2.5. Another 70 weak scatterers, whose limit is under 5 µΩ·cm, gave 0.8 to 2.3 times, and 34 that were run with spin 0.2 to 1.9. In semimetals and other hosts with few carriers, 46 gave 0.1 to 3.3 times. That leaves out the cases that we call unresolved and ten whose guests lay in another place, and no larger amount was compared. The functionals share these errors, so their spread is no bound on them.", "lab check": "This method narrowly passed its lab check on crystals. r²SCAN (or PBEsol, for three with moments) was off by a factor of 1.32 on average, where our limit for passing is 1.35, against the measured residual resistivities of 21 crystals with 2 to 26% of vacancies or solutes. It gave 0.6 to 1.3 times the measured value, but 3.5 times for one nitride whose perfect crystal is unstable. It put in the right order all ten pairs that differ only in amount, and whose measured values differ by over 20%. None had interstitials or exchanged atoms, and none was of NiAl, TiN, Ru, Mo, Rh or Ir.", "results": {"r²SCAN": {"the residual resistivity, in µΩ·cm": 13.5, "the same from each cell alone, µΩ·cm": [12.2, 14.4, 13.7], "the same from η of 0.2 to 0.6 eV, µΩ·cm": 15.1, "the same for the perfect crystal, which should give zero, µΩ·cm": 0.1, "states at the Fermi level, per eV and atom": 0.31, "the perfect crystal's states there": 0.31}, "PBEsol": {"the residual resistivity, in µΩ·cm": 12.7, "the same from each cell alone, µΩ·cm": [11.6, 13.6, 12.9], "the same from η of 0.2 to 0.6 eV, µΩ·cm": 14.2, "the same for the perfect crystal, which should give zero, µΩ·cm": 0.1, "states at the Fermi level, per eV and atom": 0.31, "the perfect crystal's states there": 0.32}, "LDA": {"the residual resistivity, in µΩ·cm": 12.6, "the same from each cell alone, µΩ·cm": [11.5, 13.6, 12.8], "the same from η of 0.2 to 0.6 eV, µΩ·cm": 14.0, "the same for the perfect crystal, which should give zero, µΩ·cm": 0.1, "states at the Fermi level, per eV and atom": 0.31, "the perfect crystal's states there": 0.32}}, "the methods' range, as % of their mean": 7, "the resistivity over the number of defects for each 100 of all the sites, µΩ·cm": {"r²SCAN": 2.3, "PBEsol": 2.2, "LDA": 2.2}, "each element's rough share of the states at the Fermi level within the atoms' spheres, in r²SCAN, %": {"Zr": 83, "N": 15, "O": 2}, "the relaxed cells, in PBEsol": {"density, g/cm³": 7.41, "the perfect crystal's density, g/cm³": 7.4, "swelling over the perfect crystal with as many sites, % by volume (unsure by 0.5 points or more)": 0.0, "the largest principal strain of any cell against the perfect crystal, at equal volumes, % (unsure by up to 2 points)": 0.2, "rms move of the atoms from their sites, Å": 0.04, "shortest and typical distance from an atom of the first element to the nearest of the second, Å": {"O–O": [3.11, 3.18], "O–N": [3.15, 3.18], "O–Zr": [2.27, 2.29], "N–N": [3.18, 3.2], "N–Zr": [2.19, 2.23], "Zr–Zr": [3.08, 3.16]}}, "the first cell": {"vectors, Å": [[6.843, -9.109, 6.834], [-11.377, -6.816, -0.007], [4.558, -6.839, -11.396]], "atoms, Å": [["N", -2.25, -18.22, -4.57], ["N", -2.27, -9.1, -9.13], ["N", 9.12, -13.66, -2.26], ["N", 0.03, -18.22, -2.29], ["N", 2.28, -11.38, -6.85], ["N", 4.56, -9.12, -6.83], ["N", -4.54, -13.66, -6.84], ["N", 0.0, -15.93, -4.58], ["N", 2.3, -13.66, -4.58], ["N", 4.57, -11.38, -4.55], ["N", -4.54, -15.93, -4.58], ["N", 2.3, -15.93, -2.28], ["N", 4.57, -13.67, -2.29], ["N", 6.84, -11.39, -2.28], ["N", -2.25, -15.93, -2.28], ["N", -4.56, -9.11, -6.84], ["N", 4.58, -15.95, -0.03], ["N", 6.84, -13.67, -0.01], ["N", -2.26, -18.21, -0.02], ["N", -2.26, -11.38, -6.84], ["N", 0.01, -9.1, -6.83], ["N", 2.28, -6.83, -6.86], ["N", -2.27, -13.67, -4.58], ["N", 0.01, -11.4, -4.56], ["N", 2.29, -9.1, -4.56], ["N", 4.56, -6.83, -4.55], ["N", -4.55, -11.38, -4.59], ["N", 0.0, -13.65, -2.29], ["N", 2.28, -11.39, -2.27], ["N", 4.55, -9.11, -2.27], ["N", -4.55, -13.66, -2.28], ["N", 0.02, -15.92, -0.01], ["N", 2.29, -13.64, 0.0], ["N", 4.57, -11.39, -0.02], ["N", -4.54, -15.92, 0.0], ["N", -4.55, -6.83, -4.57], ["N", 4.57, -13.66, 2.28], ["N", 6.84, -11.39, 2.28], ["N", -2.27, -15.93, 2.25], ["N", -2.27, -9.1, -4.56], ["N", 0.01, -6.83, -4.56], ["N", 2.29, -4.56, -4.58], ["N", -6.82, -9.1, -4.57], ["N", -2.26, -11.37, -2.27], ["N", 0.01, -9.1, -2.3], ["N", -6.84, -11.38, -2.28], ["N", -2.26, -13.64, -0.01], ["N", 2.26, -9.1, 0.01], ["N", 4.56, -6.83, -0.01], ["N", -4.54, -11.38, -0.01], ["N", 0.02, -13.65, 2.26], ["N", 2.28, -11.38, 2.27], ["N", 4.58, -9.11, 2.28], ["N", -4.54, -13.65, 2.28], ["N", -6.82, -6.83, -2.27], ["N", 2.29, -13.67, 4.55], ["N", -4.53, -15.92, 4.55], ["N", -4.54, -9.08, -2.28], ["N", 0.01, -4.56, -2.28], ["N", -9.09, -9.09, -2.28], ["N", -2.27, -9.1, -0.01], ["N", 2.27, -4.58, -0.01], ["N", -6.8, -9.09, -0.02], ["N", -2.25, -11.37, 2.26], ["N", 2.28, -6.84, 2.29], ["N", -6.81, -11.37, 2.27], ["N", -2.26, -13.66, 4.56], ["N", 0.01, -11.38, 4.56], ["N", 2.28, -9.11, 4.54], ["N", 0.02, -18.23, -6.82], ["N", -6.82, -4.55, -0.01], ["N", 6.85, -18.21, -4.57], ["N", 9.14, -15.94, -4.55], ["N", -2.28, -4.56, -0.01], ["N", -0.01, -2.28, -0.02], ["N", -9.11, -6.82, -0.01], ["N", -4.55, -9.08, 2.27], ["N", -2.26, -6.84, 2.29], ["N", 0.01, -4.55, 2.28], ["N", -4.52, -15.93, -9.11], ["N", 2.31, -15.94, -6.86], ["N", 4.57, -13.66, -6.85], ["N", 6.85, -11.39, -6.85], ["N", 2.29, -18.22, -4.57], ["N", 4.58, -15.94, -4.55], ["N", 6.84, -13.68, -4.57], ["N", -2.27, -13.67, -9.12], ["N", 0.0, -11.39, -9.12], ["N", 2.28, -9.1, -9.11], ["N", 4.56, -6.84, -9.11], ["N", -4.55, -11.38, -9.11], ["N", 0.01, -13.67, -6.84], ["O", 6.84, -15.95, -2.27], ["O", -6.82, -11.35, -6.85], ["O", 2.27, -6.84, -2.27], ["O", 0.01, -11.38, 0.0], ["O", 4.58, -11.37, 4.56], ["O", -2.3, -6.83, -2.28], ["O", 0.03, -6.81, -0.02], ["O", 0.01, -9.11, 2.26], ["O", 4.58, -6.83, 4.58], ["O", 0.01, -20.49, -4.59], ["O", -4.52, -6.82, -0.02], ["O", -2.26, -15.95, -6.84], ["Zr", 6.79, -13.67, -6.86], ["Zr", 2.35, -20.49, -4.55], ["Zr", 4.57, -18.22, -4.57], ["Zr", 6.87, -15.96, -4.63], ["Zr", 9.05, -13.67, -4.48], ["Zr", 0.02, -13.64, -9.07], ["Zr", 2.29, -11.4, -9.14], ["Zr", 4.57, -9.12, -9.12], ["Zr", -2.25, -18.22, -6.85], ["Zr", 0.08, -15.95, -6.85], ["Zr", 2.3, -13.66, -6.86], ["Zr", 4.57, -11.38, -6.83], ["Zr", 0.01, -18.14, -4.57], ["Zr", 2.29, -15.94, -4.57], ["Zr", 4.58, -13.67, -4.56], ["Zr", 6.85, -11.39, -4.57], ["Zr", 0.01, -20.49, -2.31], ["Zr", 2.3, -18.23, -2.28], ["Zr", 4.5, -15.93, -2.29], ["Zr", 6.85, -13.6, -2.29], ["Zr", -4.55, -13.64, -9.12], ["Zr", -2.27, -11.39, -9.13], ["Zr", 0.0, -9.18, -9.12], ["Zr", 2.35, -6.82, -9.12], ["Zr", -4.59, -15.93, -6.85], ["Zr", -2.27, -13.61, -6.85], ["Zr", 0.0, -11.38, -6.84], ["Zr", 2.29, -9.11, -6.85], ["Zr", 4.57, -6.89, -6.83], ["Zr", -2.27, -15.94, -4.5], ["Zr", 0.01, -13.68, -4.57], ["Zr", 2.29, -11.38, -4.56], ["Zr", 4.56, -9.1, -4.54], ["Zr", -2.25, -18.22, -2.3], ["Zr", 0.03, -15.94, -2.3], ["Zr", 2.29, -13.64, -2.29], ["Zr", 4.55, -11.39, -2.28], ["Zr", 0.01, -18.13, -0.01], ["Zr", 2.3, -15.93, 0.01], ["Zr", 4.58, -13.68, -0.01], ["Zr", 6.84, -11.38, 0.01], ["Zr", -4.49, -11.39, -6.85], ["Zr", -2.27, -9.11, -6.85], ["Zr", 0.01, -6.83, -6.76], ["Zr", 2.21, -4.56, -6.85], ["Zr", -4.54, -13.66, -4.58], ["Zr", -2.28, -11.39, -4.56], ["Zr", 0.01, -9.1, -4.54], ["Zr", 2.29, -6.82, -4.62], ["Zr", -4.54, -15.94, -2.3], ["Zr", -2.27, -13.64, -2.29], ["Zr", 0.02, -11.37, -2.34], ["Zr", 2.27, -9.18, -2.27], ["Zr", 4.62, -6.84, -2.29], ["Zr", -2.26, -15.93, -0.02], ["Zr", 0.01, -13.73, -0.02], ["Zr", 2.34, -11.36, 0.01], ["Zr", 4.55, -9.1, -0.01], ["Zr", -2.25, -18.22, 2.26], ["Zr", 0.02, -15.92, 2.28], ["Zr", 2.29, -13.65, 2.28], ["Zr", 4.55, -11.39, 2.21], ["Zr", -6.82, -11.39, -4.49], ["Zr", -4.55, -9.11, -4.56], ["Zr", -2.27, -6.82, -4.62], ["Zr", 0.0, -4.55, -4.54], ["Zr", -4.55, -11.37, -2.31], ["Zr", -2.26, -9.16, -2.27], ["Zr", -0.02, -6.83, -2.35], ["Zr", 2.26, -4.5, -2.29], ["Zr", -4.54, -13.65, 0.02], ["Zr", -2.32, -11.35, 0.0], ["Zr", -0.01, -9.08, -0.09], ["Zr", 2.34, -6.85, 0.08], ["Zr", -4.55, -15.93, 2.29], ["Zr", -2.26, -13.65, 2.26], ["Zr", 0.02, -11.44, 2.33], ["Zr", 2.36, -9.11, 2.28], ["Zr", 4.55, -6.83, 2.23], ["Zr", -2.25, -15.94, 4.54], ["Zr", 0.01, -13.66, 4.55], ["Zr", 2.23, -11.39, 4.54], ["Zr", 4.57, -9.1, 4.57], ["Zr", -6.82, -9.1, -2.29], ["Zr", -4.61, -6.82, -2.36], ["Zr", -2.26, -4.56, -2.27], ["Zr", 0.06, -2.28, -2.3], ["Zr", -6.82, -11.37, -0.02], ["Zr", -4.52, -9.16, -0.01], ["Zr", -2.24, -6.84, 0.07], ["Zr", -0.01, -4.49, -0.02], ["Zr", -4.54, -11.37, 2.3], ["Zr", -2.33, -9.1, 2.25], ["Zr", 0.01, -6.77, 2.31], ["Zr", 2.29, -4.56, 2.28], ["Zr", -4.47, -13.65, 4.48], ["Zr", -2.27, -11.38, 4.54], ["Zr", 0.01, -9.1, 4.61], ["Zr", -9.09, -9.1, 0.01], ["Zr", -6.89, -6.82, 0.01], ["Zr", -4.54, -4.48, -0.01], ["Zr", -2.29, -2.27, 0.07], ["Zr", 0.0, -0.08, 0.0], ["Zr", -6.81, -9.1, 2.21]]}, "run_times": ["relaxations with the learned potential PET-MAD, and not DFT, 4 runs (208 atoms): 25 to 28 s each on 4 vCPUs (AMD EPYC).", "PBEsol relaxation, in VASP, 5 runs (208 atoms): 745 to 4,511 s each on 32 vCPUs (AMD EPYC, Intel Xeon).", "r²SCAN single point with optical matrix elements, in VASP, 6 runs (208 atoms): 1,809 to 3,166 s each on 32 vCPUs (AMD EPYC, Intel Xeon).", "PBEsol single point with optical matrix elements, in VASP, 6 runs (208 atoms): 1,784 to 3,749 s each on 32 vCPUs (AMD EPYC, Intel Xeon).", "LDA single point with optical matrix elements, in VASP, 6 runs (208 atoms): 1,789 to 3,060 s each on 32 vCPUs (AMD EPYC, Intel Xeon)."]}